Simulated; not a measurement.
{"formula": "AgP15", "space_group": "P-1", "property": "point defect", "of": {"defect": "O on P's site", "site": ["P", "2i", 0.3667, 0.5488, 0.6286]}, "method": {"name": "HSE06 supercell at one k-point, with the atoms held where r²SCAN+rVV10 left them after a search in PBEsol, and corrected for its size", "program": "VASP 6.6.1, with our DFT code for the band gap and the permittivities, and pydefect 0.10.1 for the correction", "known_error": "Twenty donors' levels were 0.13 eV from measured ones on average, but the eight deeper than 0.1 eV were 0.3 off and the worst 1.2."}, "notes": ["Only the nearest neighbours are listed, so longer bonds may be left out.", "The remaining notes are on the crystal's structure and ground state.", "The gap in r²SCAN+rVV10 is typically 20 to 30% too narrow, by our tests."], "structure": {"cell": {"a": 6.986, "b": 8.995, "c": 11.19, "alpha": 100.17, "beta": 99.12, "gamma": 106.04}, "sites": [["Ag", "2i", 0.1678, 0.2754, 0.5006], ["P", "2i", 0.0398, 0.8372, 0.3475], ["P", "2i", 0.0568, 0.4525, 0.2275], ["P", "2i", 0.1099, 0.2362, 0.8538], ["P", "2i", 0.1206, 0.6519, 0.6434], ["P", "2i", 0.1682, 0.8271, 0.0722], ["P", "2i", 0.1813, 0.4949, 0.9027], ["P", "2i", 0.1966, 0.0773, 0.1479], ["P", "2i", 0.2446, 0.6856, 0.3464], ["P", "2i", 0.2684, 0.0797, 0.3506], ["P", "2i", 0.2797, 0.8825, 0.7758], ["P", "2i", 0.3667, 0.5488, 0.6286], ["P", "2i", 0.4111, 0.7758, 0.21], ["P", "2i", 0.459, 0.5674, 0.8262], ["P", "2i", 0.449, 0.9979, 0.651], ["P", "2i", 0.4857, 0.177, 0.095]], "relaxed_in": "r²SCAN+rVV10", "starting_structure": "a calculated one from the Materials Project"}, "values": {"host_band_gap_eV": 1.65, "stable_charges": [1, -1], "transition_levels": [{"charges": "+1/-1", "above_valence_band_eV": 1.29, "below_conduction_band_eV": 0.36}]}, "ground_state": {"method": "r²SCAN+rVV10", "program": "our DFT code", "energy_above_hull_meV_per_atom": 6, "magnetic_order": "none"}, "notes_on_the_results": {"notes": ["Charges from +1 to −1 were calculated, in a supercell of 64 atoms whose images lie 9.7 Å apart. There, at one k-point, VASP relaxed twelve defect structures with PBEsol, and then, with r²SCAN+rVV10, the best at each charge that the defect held. A relaxation stops, often at its first step in the second functional, once it is predicted to gain under 4 meV more in the first or 8 meV in the second, and that gain is counted. One that runs out of steps may have up to 50 meV left. The size correction (after Kumagai and Oba) uses a static permittivity of 8.7 to 13.1 by axis. Of three sites it is on the one that is lowest at a charge of +1, by 1.46 and 1.53 eV in PBEsol. Its other charges were started only there, and on another site its levels may differ. Of the 15 sites that P has, only three were calculated.", "VASP then ran HSE06 on three of the defect's structures and on the perfect cell, with the atoms held. Those are the states that were stable in r²SCAN or might become so, and the hybrid hasn't tested any other charge. The valence-band top is the perfect cell's highest level, moved by r²SCAN's step from its k-point to the true top, and the gap of 1.6 eV is HSE06's by our DFT code.", "As the Fermi level rises through the gap, the defect's charge goes from +1 to −1. (+1/−1) lies 1.29 eV above the valence-band top and 0.36 eV below the conduction-band bottom. It takes more than one electron at once (negative U), and there the charge 0 lies 0.26 eV higher by a hydrogen-like estimate.", "Counting from the valence-band top, the study from r²SCAN+rVV10's energies, in the same gap, has (+1/−1) at 1.10 eV.", "At a charge of +1, it has 2 P at 1.67 Å, where P had 2 P at 2.17 Å and 1 Ag at 2.50 Å, and lies 0.5 Å off the site. At a charge of −1, it has 1 P at 1.54 Å and 1 Ag at 2.35 Å, where P had 2 P at 2.17 Å and 1 Ag at 2.50 Å, and lies 1.1 Å off the site."]}, "run_times": {"this_property": ["Our DFT code, r²SCAN single point (32 atoms, 18 k-points): 18 s on 4 vCPUs (Intel Xeon 6975P-C).", "Our DFT code, r²SCAN single point (32 atoms, 72 k-points): 4 s on one H100 GPU.", "Our DFT code, r²SCAN single point with band energies, 3 runs (32 atoms, 18 k-points): from 4 s (bands at 30 k-points) to 5 s (bands at 82 k-points) on one H100 GPU, summing to 14 s.", "Our DFT code, r²SCAN single point with band energies (32 atoms, 18 k-points, bands at 15 k-points): 47 s on 4 vCPUs (Intel Xeon 6975P-C).", "Our DFT code, r²SCAN single point with band energies, 2 runs (32 atoms): 8 s (18 k-points, bands at 15 k-points) and 19 s (30 k-points, bands at 4 k-points) on 16 vCPUs.", "Our DFT code, HSE06 single point with band energies (32 atoms, 18 k-points, bands at 4 k-points): 8.5 min on 32 vCPUs (Intel Xeon).", "Our DFT code, r²SCAN DFPT Γ-point phonons, permittivity and Born charges with their ground state (32 atoms, 48 k-points, 480-point k-mesh for the field's response in a reduced basis): 62 min on 32 vCPUs (AMD EPYC).", "pydefect, finite-size charge corrections, 13 runs: 2 to 4 s each on 4 vCPUs (Intel Xeon), summing to 35 s.", "Its runs, timed or not, include those on the perfect crystal, and the semilocal search for the defect's structures."]}}